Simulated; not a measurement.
{"series": "ZrO2 with n Ba on cation sites and n anion vacancies, in a cell of 32 formula units, as a (111) film at +2% strain", "what_changes": "the number n", "about": "These values are gathered from the members' own records, and the series may have further members that aren't given here. A pair of members is compared in the methods that have both. The methods disagree on it if two put it in opposite orders, each by more than any stated margin, and it's otherwise too close to tell if one is within that margin. Signs are counted likewise. A percentage is null where the mean size is within the margin. Agreement between methods doesn't show that they're right.", "quantities": [{"quantity": "the monoclinic (P2₁/c) phase's energy over that of the polar phase in the film's named orientation, in meV per formula unit", "methods_and_checks": ["DFT, from structures that the learned potential PET-MAD proposed. Each semilocal functional has its own relaxations, and any other method is a single point on those of r²SCAN+rVV10. A film is a bulk cell, strained from its own composition's stress-free polar phase. This phase takes its lowest orientation on that plane in r²SCAN+rVV10, while the polar one that it's set against isn't turned. The other methods mostly keep that orientation, which needn't be their lowest. The nearest checks against measurements follow, for r²SCAN+rVV10. The tetragonal phase's energy over the monoclinic's at 0 K, against the heats of that change in hot HfO2 and ZrO2: 28% too high on 2 values (mark 30%); the change is 98% off. This missed our marks. Whether the dopants with which one lab found a high remanent polarisation (Y, La, Sr, Ba, Nd, Sm and Er) favour polar over monoclinic HfO2, at 6.25%, more than those with a low one (Al, Ga, In, Mg, Co and Ni): 42 of 42 pairs go the right way. This met our marks. The order within either group wasn't tested. Which way HfO2's phases move with more Y, Sr, Ba, Mg or Ce, against experiment: 5 of 6 go the right way. This met our marks. The wrong one is Mg's."], "members": [{"member": "n = 0 (Zr32O64)", "r²SCAN+rVV10": -13.9, "r²SCAN": -16.3, "PBEsol": -21.0, "LDA": -15.9, "HSE06": -16.4}, {"member": "n = 1 (Zr31BaO63)", "r²SCAN+rVV10": -8.9, "r²SCAN": -11.6, "PBEsol": -15.0, "LDA": -10.2, "HSE06": -10.9}, {"member": "n = 2 (Zr30Ba2O62)", "note": "Its own record lists a doubt. The cell that is listed as the polar phase is strongly distorted, and lies 31% of the way to the tetragonal phase.", "r²SCAN": -3.9, "PBEsol": -5.5, "LDA": 1.3, "HSE06": -1.8}]}, {"quantity": "the tetragonal (P4₂/nmc) phase's energy over that of the polar phase in the film's named orientation, in meV per formula unit", "methods_and_checks": ["DFT, from structures that the learned potential PET-MAD proposed. Each semilocal functional has its own relaxations, and any other method is a single point on those of r²SCAN+rVV10. A film is a bulk cell, strained from its own composition's stress-free polar phase. This phase takes its lowest orientation on that plane in r²SCAN+rVV10, while the polar one that it's set against isn't turned. The other methods mostly keep that orientation, which needn't be their lowest. The nearest checks against measurements follow, for r²SCAN+rVV10. The tetragonal phase's energy over the monoclinic's at 0 K, against the heats of that change in hot HfO2 and ZrO2: 28% too high on 2 values (mark 30%); the change is 98% off. This missed our marks. Whether the dopants with which one lab found a high remanent polarisation (Y, La, Sr, Ba, Nd, Sm and Er) favour polar over monoclinic HfO2, at 6.25%, more than those with a low one (Al, Ga, In, Mg, Co and Ni): 42 of 42 pairs go the right way. This met our marks. The order within either group wasn't tested. Which way HfO2's phases move with more Y, Sr, Ba, Mg or Ce, against experiment: 5 of 6 go the right way. This met our marks. The wrong one is Mg's."], "members": [{"member": "n = 0 (Zr32O64)", "r²SCAN+rVV10": 19.9, "r²SCAN": 21.9, "PBEsol": 19.9, "LDA": 10.3, "HSE06": 24.1}, {"member": "n = 1 (Zr31BaO63)", "note": "Its own record lists a doubt. The cell that is listed as tetragonal is so only on average. It has distorted with the cell's own period, and only 41% of the Hf and Zr that could have eight bonds keep them. An undistorted tetragonal phase would lie higher.", "r²SCAN+rVV10": 10.6, "r²SCAN": 12.2, "PBEsol": 6.5, "LDA": -2.2, "HSE06": 10.7}, {"member": "n = 2 (Zr30Ba2O62)", "note": "Its own record lists a doubt. The cell that is listed as the polar phase is strongly distorted, and lies 31% of the way to the tetragonal phase. The cell that is listed as tetragonal is so only on average. It has distorted with the cell's own period, and only 44% of the Hf and Zr that could have eight bonds keep them. An undistorted tetragonal phase would lie higher.", "r²SCAN": -8.2, "LDA": -20.0, "HSE06": -8.6}]}, {"quantity": "the best-oriented polar phase's energy over that of the polar phase in the film's named orientation, in meV per formula unit", "methods_and_checks": ["DFT, from structures that the learned potential PET-MAD proposed. Each semilocal functional has its own relaxations, and any other method is a single point on those of r²SCAN+rVV10. A film is a bulk cell, strained from its own composition's stress-free polar phase. This phase takes its lowest orientation on that plane in r²SCAN+rVV10, while the polar one that it's set against isn't turned. The other methods mostly keep that orientation, which needn't be their lowest. The nearest checks against measurements follow, for r²SCAN+rVV10. The tetragonal phase's energy over the monoclinic's at 0 K, against the heats of that change in hot HfO2 and ZrO2: 28% too high on 2 values (mark 30%); the change is 98% off. This missed our marks. Whether the dopants with which one lab found a high remanent polarisation (Y, La, Sr, Ba, Nd, Sm and Er) favour polar over monoclinic HfO2, at 6.25%, more than those with a low one (Al, Ga, In, Mg, Co and Ni): 42 of 42 pairs go the right way. This met our marks. The order within either group wasn't tested. Which way HfO2's phases move with more Y, Sr, Ba, Mg or Ce, against experiment: 5 of 6 go the right way. This met our marks. The wrong one is Mg's."], "members": [{"member": "n = 0 (Zr32O64)", "r²SCAN+rVV10": 0.0, "r²SCAN": 0.0, "PBEsol": 0.0, "LDA": 0.0, "HSE06": 0.0}, {"member": "n = 1 (Zr31BaO63)", "r²SCAN+rVV10": 0.0, "r²SCAN": 0.0, "PBEsol": 0.0, "LDA": 0.0, "HSE06": 0.0}, {"member": "n = 2 (Zr30Ba2O62)", "note": "Its own record lists a doubt. The cell that is listed as the polar phase is strongly distorted, and lies 31% of the way to the tetragonal phase. The cell that is listed as the best-oriented polar phase is strongly distorted, and lies 31% of the way to the tetragonal phase.", "r²SCAN+rVV10": 0.0, "r²SCAN": 0.0, "PBEsol": 0.0, "LDA": 0.0, "HSE06": 0.0}], "agreement": {"margin": 2.0, "all methods": {"on_each_member's_sign": {"agree": 0, "disagree": 0, "too_close_to_tell": 3}, "on_each_pair's_order": {"agree": 0, "disagree": 0, "too_close_to_tell": 3}}, "r²SCAN against r²SCAN+rVV10": {"on_each_member's_sign": {"agree": 0, "disagree": 0, "too_close_to_tell": 3}, "on_each_pair's_order": {"agree": 0, "disagree": 0, "too_close_to_tell": 3}, "mean_difference": 0.0, "mean_absolute_difference_as_percent_of_the_mean_size": null, "mean_absolute_difference_in_changes_between_members_as_percent_of_their_mean_size": null}, "PBEsol against r²SCAN+rVV10": {"on_each_member's_sign": {"agree": 0, "disagree": 0, "too_close_to_tell": 3}, "on_each_pair's_order": {"agree": 0, "disagree": 0, "too_close_to_tell": 3}, "mean_difference": 0.0, "mean_absolute_difference_as_percent_of_the_mean_size": null, "mean_absolute_difference_in_changes_between_members_as_percent_of_their_mean_size": null}, "LDA against r²SCAN+rVV10": {"on_each_member's_sign": {"agree": 0, "disagree": 0, "too_close_to_tell": 3}, "on_each_pair's_order": {"agree": 0, "disagree": 0, "too_close_to_tell": 3}, "mean_difference": 0.0, "mean_absolute_difference_as_percent_of_the_mean_size": null, "mean_absolute_difference_in_changes_between_members_as_percent_of_their_mean_size": null}, "HSE06 against r²SCAN+rVV10": {"on_each_member's_sign": {"agree": 0, "disagree": 0, "too_close_to_tell": 3}, "on_each_pair's_order": {"agree": 0, "disagree": 0, "too_close_to_tell": 3}, "mean_difference": 0.0, "mean_absolute_difference_as_percent_of_the_mean_size": null, "mean_absolute_difference_in_changes_between_members_as_percent_of_their_mean_size": null}}}, {"quantity": "the polar phase's gap, in eV", "methods_and_checks": ["DFT, from structures that the learned potential PET-MAD proposed. Each semilocal functional has its own relaxations, and any other method is a single point on those of r²SCAN+rVV10. A film is a bulk cell, strained from its own composition's stress-free polar phase. The gap counts a defect's level. The nearest checks against measurements follow. The HSE06 gap, against a film of Hf0.5Zr0.5O2: 6% too high on 1 value (mark 10%). This met our marks."], "members": [{"member": "n = 0 (Zr32O64)", "r²SCAN+rVV10": 4.38, "r²SCAN": 4.41, "PBEsol": 3.86, "LDA": 3.86, "HSE06": 5.5}, {"member": "n = 1 (Zr31BaO63)", "r²SCAN+rVV10": 4.2, "r²SCAN": 4.21, "PBEsol": 3.69, "LDA": 3.69, "HSE06": 5.29}, {"member": "n = 2 (Zr30Ba2O62)", "note": "Its own record lists a doubt. The cell that is listed as the polar phase is strongly distorted, and lies 31% of the way to the tetragonal phase.", "r²SCAN+rVV10": 4.11, "r²SCAN": 4.11, "PBEsol": 3.61, "LDA": 3.6, "HSE06": 5.21}], "agreement": {"margin": 0.03, "all methods": {"on_each_member's_sign": {"agree": 3, "disagree": 0}, "on_each_pair's_order": {"agree": 3, "disagree": 0}}, "r²SCAN against r²SCAN+rVV10": {"on_each_member's_sign": {"agree": 3, "disagree": 0}, "on_each_pair's_order": {"agree": 3, "disagree": 0}, "mean_difference": 0.0133, "mean_absolute_difference_as_percent_of_the_mean_size": 0.3, "mean_absolute_difference_in_changes_between_members_as_percent_of_their_mean_size": 11.1}, "PBEsol against r²SCAN+rVV10": {"on_each_member's_sign": {"agree": 3, "disagree": 0}, "on_each_pair's_order": {"agree": 3, "disagree": 0}, "mean_difference": -0.51, "mean_absolute_difference_as_percent_of_the_mean_size": 12.1, "mean_absolute_difference_in_changes_between_members_as_percent_of_their_mean_size": 7.4}, "LDA against r²SCAN+rVV10": {"on_each_member's_sign": {"agree": 3, "disagree": 0}, "on_each_pair's_order": {"agree": 3, "disagree": 0}, "mean_difference": -0.513, "mean_absolute_difference_as_percent_of_the_mean_size": 12.1, "mean_absolute_difference_in_changes_between_members_as_percent_of_their_mean_size": 3.7}, "HSE06 against r²SCAN+rVV10": {"on_each_member's_sign": {"agree": 3, "disagree": 0}, "on_each_pair's_order": {"agree": 3, "disagree": 0}, "mean_difference": 1.1, "mean_absolute_difference_as_percent_of_the_mean_size": 26.1, "mean_absolute_difference_in_changes_between_members_as_percent_of_their_mean_size": 11.1}}}, {"quantity": "the barrier to uniform reversal across the cation planes, in meV per formula unit", "methods_and_checks": ["DFT, from structures that the learned potential PET-MAD proposed. Each semilocal functional has its own relaxations, and any other method is a single point on those of r²SCAN+rVV10. A film is a bulk cell, strained from its own composition's stress-free polar phase. A barrier is its top over the starting state, so it leaves out the larger climb from any lower structure on the way. Barriers have no measured values. The nearest checks against measurements follow, for r²SCAN+rVV10. The steepest slope of a uniform reversal's energy against its polarisation, on the route where it's least, against the coercive fields along c of (111) HfO2 films with Ce, Y or Zr: 7.7 times as large on 5 values (mark 50%). This missed our marks. Films switch by nuclei and moving walls."], "members": [{"member": "n = 0 (Zr32O64)", "r²SCAN+rVV10": 149.7, "r²SCAN": 162.0, "PBEsol": 153.0, "LDA": 153.9, "HSE06": 182.6}, {"member": "n = 1 (Zr31BaO63)", "r²SCAN+rVV10": 139.0, "r²SCAN": 149.3, "PBEsol": 140.4, "LDA": 142.0, "HSE06": 167.4}, {"member": "n = 2 (Zr30Ba2O62)", "note": "Its own record lists a doubt. The cell that is listed as the polar phase is strongly distorted, and lies 31% of the way to the tetragonal phase.", "r²SCAN": 140.9, "PBEsol": 134.4, "LDA": 137.5, "HSE06": 154.8}]}, {"quantity": "the barrier on the lowest free path found, in meV per formula unit", "methods_and_checks": ["DFT, from structures that the learned potential PET-MAD proposed. Each semilocal functional has its own relaxations, and any other method is a single point on those of r²SCAN+rVV10. A film is a bulk cell, strained from its own composition's stress-free polar phase. A barrier is its top over the starting state, so it leaves out the larger climb from any lower structure on the way. On a free path the rows of atoms needn't reverse in step, so its barrier depends on the cell's size. The main method is r²SCAN+rVV10. The other methods have only the saddle that is highest in the main one. Barriers have no measured values. The nearest checks against measurements follow, for r²SCAN+rVV10. The steepest slope of a uniform reversal's energy against its polarisation, on the route where it's least, against the coercive fields along c of (111) HfO2 films with Ce, Y or Zr: 7.7 times as large on 5 values (mark 50%). This missed our marks. Films switch by nuclei and moving walls."], "members": [{"member": "n = 0 (Zr32O64)", "r²SCAN+rVV10": 26.0, "r²SCAN": 24.4, "PBEsol": 25.5, "LDA": 24.6, "HSE06": 24.2}, {"member": "n = 1 (Zr31BaO63)", "note": "Not every route had a reversed state to search towards.", "r²SCAN+rVV10": 32.3, "r²SCAN": 33.2, "PBEsol": 28.5, "LDA": 30.2, "HSE06": 35.5}, {"member": "n = 2 (Zr30Ba2O62)", "note": "Not every route had a reversed state to search towards. Its own record lists a doubt. The cell that is listed as the polar phase is strongly distorted, and lies 31% of the way to the tetragonal phase. In r²SCAN no saddle was found near the free path's top, so it has no value there.", "PBEsol": 42.8, "LDA": 41.5, "HSE06": 51.6}]}, {"quantity": "the polarisation that reverses across the cation planes, in μC/cm²", "methods_and_checks": ["DFT, from structures that the learned potential PET-MAD proposed. Each semilocal functional has its own relaxations, and any other method is a single point on those of r²SCAN+rVV10. A film is a bulk cell, strained from its own composition's stress-free polar phase. The nearest checks against measurements follow, for r²SCAN+rVV10. The polarisation by the tetragonal route, against spontaneous ones inferred from Y-doped HfO2 films: 12% off on 3 values (mark 20%). This met our marks. That polarisation, against √3 times the remanent one of (111) HfO2 films with Ce, Y or Zr: 2.1 times as large on 5 values (mark 20%); the changes are 46% off; 2 of 2 go the right way. This missed our marks. A remanent value counts only the part of a film that is polar and switches."], "members": [{"member": "n = 0 (Zr32O64)", "r²SCAN+rVV10": 70.5, "r²SCAN": 72.5, "PBEsol": 70.2, "LDA": 69.4}, {"member": "n = 1 (Zr31BaO63)", "r²SCAN+rVV10": 67.8, "r²SCAN": 69.9, "PBEsol": 67.7, "LDA": 67.1}, {"member": "n = 2 (Zr30Ba2O62)", "note": "Its own record lists a doubt. The cell that is listed as the polar phase is strongly distorted, and lies 31% of the way to the tetragonal phase.", "r²SCAN": 75.7, "PBEsol": 75.3, "LDA": 75.7}]}]}